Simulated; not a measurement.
{"formula": "NaTlW2O8", "space_group": "P2/c", "property": "relaxed structure and formation energy", "method": {"name": "r²SCAN", "program": "our DFT code", "known_error": "On oxides and halides in our tests, it missed measured formation enthalpies by 0.07 eV per atom and volumes by 1% on average. Its competing phases and elements may have used any of our builds. Put on one zero, their energies agreed within 0.13 meV per atom in nine of ten, but about one magnetic run in fifty ended in another state."}, "notes": ["A learned potential took the relaxation's first steps, and DFT finished it. No distortion of lower symmetry was looked for, except any that an order of spins or orbitals brings, so the crystal may be unstable against one.", "The values with spin–orbit coupling rest on a further run, with no atom moved. All the others leave it out. In our tests on six compounds, our DFT code and VASP differed by 0.01 eV per atom on average in the coupling's effect on the formation energy.", "The hull is built from a list of measured and predicted phases of these elements, in the same method. Most of those were relaxed by a learned potential and then loosely by DFT, which in a few left the potential's cell as it was.", "In our tests the cohesive energies of 22 transition metals missed by 0.4 eV per atom on average, and a compound carries its elements' errors in proportion.", "Without spin–orbit coupling, which lowers free atoms of Tl, Pb, Bi and Po, the cohesive energy is too high.", "A label such as O1 counts that element's sites, in the structure's order.", "The formation energy is relative to bcc Na, hcp Tl, bcc W and O₂ molecules.", "Our list of phases has no other structure of this formula, so none was compared.", "The gap in r²SCAN is typically 20 to 30% too narrow, by our tests."], "values": {"formation_energy_eV_per_atom": -2.032, "energy_above_hull_meV_per_atom": 0, "cohesive_energy_eV_per_atom": 5.52, "band_gap_eV": 2.91, "gap_is_direct": false, "least_direct_gap_eV": 2.94, "density_g_per_cm3": 7.86, "volume_Å3_per_atom": 12.73, "magnetic_order": "none", "formation_energy_with_spin_orbit_eV_per_atom": -2.014, "band_gap_with_spin_orbit_eV": 2.91, "least_direct_gap_with_spin_orbit_eV": 2.94, "dimensions_of_bonding": 3, "is_polar": false, "nearest_neighbours_Å": {"W–O": 1.73, "Tl–O": 2.16, "Na–O": 2.34}, "neighbours": {"Na": "6 O (4 at 2.34 and 2 at 2.41 Å) [NaO₆ octahedron, angles 78 to 111°]", "Tl": "6 O (2 at 2.16, 2 at 2.25 and 2 at 2.44 Å) [TlO₆ octahedron, uneven bonds, angles 75 to 114°]", "W": "6 O at 1.73 to 2.23 Å [WO₆ octahedron, uneven bonds, angles 71 to 104°]", "O1": "1 W at 1.73 Å and 2 Na at 2.34 and 2.41 Å", "O2": "2 W at 1.86 and 2.08 Å (113° apart) and 1 Na at 2.34 Å", "O3": "2 W at 1.97 and 2.23 Å and 1 Tl at 2.16 Å", "O4": "1 W at 1.85 Å and 2 Tl at 2.25 and 2.44 Å"}, "shortest_distances_of_other_pairs_Å": {"W–W": 3.3, "Na–Na": 3.3, "Tl–Tl": 3.51, "Tl–W": 3.59, "Na–W": 3.69}, "lowest_mixture_of_other_formulas": [{"formula": "Na2W4O13", "space_group": "P-1", "share_of_atoms": 0.66, "formation_energy_eV_per_atom": -2.333, "structure_is_from": "the Materials Project"}, {"formula": "Tl6WO12", "space_group": "R-3", "share_of_atoms": 0.264, "formation_energy_eV_per_atom": -1.108, "structure_is_from": "the Materials Project"}, {"formula": "Na2W2O7", "space_group": "Cmce", "share_of_atoms": 0.076, "formation_energy_eV_per_atom": -2.338, "structure_is_from": "the Materials Project"}], "energy_above_that_mixture_meV_per_atom": -22}, "structure": {"cell": {"a": 10.223, "b": 5.893, "c": 5.072, "beta": 91.35}, "sites": [["Na", "2e", 0, 0.1794, 0.25], ["Tl", "2f", 0.5, 0.2055, 0.25], ["W", "4g", 0.2494, 0.3212, 0.7603], ["O", "4g", 0.1367, 0.134, 0.6229], ["O", "4g", 0.1631, 0.4047, 0.0652], ["O", "4g", 0.3617, 0.4048, 0.4661], ["O", "4g", 0.3754, 0.124, 0.8917]], "relaxed_in": "r²SCAN", "before_relaxation": {"source": "a guess, made by putting other elements into another crystal's structure, and relaxing or resizing it with learned potentials", "space_group": "P2/c", "cell": {"a": 10.188, "b": 5.889, "c": 5.08, "beta": 91.31}, "sites": [["Na", "2e", 0, 0.1779, 0.25], ["Tl", "2f", 0.5, 0.2024, 0.25], ["W", "4g", 0.2486, 0.3228, 0.759], ["O", "4g", 0.1348, 0.1347, 0.6252], ["O", "4g", 0.1626, 0.4042, 0.0658], ["O", "4g", 0.36, 0.4027, 0.4618], ["O", "4g", 0.3754, 0.1259, 0.8888]]}}, "notes_on_the_results": {"notes": ["Through its 6 O, Na shares edges with 2 Na, and corners with 8 W. Through its 6 O, Tl shares edges with 2 Tl, and corners with 8 W. Through its 6 O, W shares edges with 2 W, and corners with 4 Na and 4 Tl.", "The relaxed crystal is itself among the listed phases, one built by analogy with a form of NaGaW₂O₈.", "No moments survive from a start with parallel spins.", "The band gap is indirect, from a point near k = (0.25, 0.03, −0.26) to a point near k = (0.5, 0, −0.38). At their nearest, the two edges' k-points lie 0.21 Å⁻¹ apart. The least direct gap lies at a point near k = (0.38, 0, −0.32). Here k is in the reciprocal axes of the conventional cell."]}, "run_times": {"relaxation_and_ground_state": ["The learned potential PET-MAD, first guess at the structure, which DFT may not use (24 atoms): 13 s on 4 vCPUs (AMD EPYC).", "Our DFT code, r²SCAN single point, 2 runs (24 atoms): 6 s (36 k-points, spin-polarised) and 8 s (140 k-points) on 16 vCPUs (AMD EPYC).", "Our DFT code, r²SCAN single point (24 atoms, 24 k-points): 22 s on 4 vCPUs (Intel Xeon).", "Our DFT code, r²SCAN relaxation (24 atoms, 36 k-points, 7 steps): 11 s on 16 vCPUs (Intel Xeon).", "Our DFT code, r²SCAN single point with band energies, 2 runs (24 atoms, 36 k-points): 5 s (bands at 46 k-points) and 10 s (bands at 75 k-points) on 16 vCPUs.", "Our DFT code, r²SCAN single point with band energies (24 atoms, 36 k-points, bands at 10 k-points): 32 s on 4 vCPUs (Intel Xeon).", "Our DFT code, r²SCAN+SOC single point with band energies (24 atoms, 24 k-points, bands at 17 k-points): 32 s on 16 vCPUs (Intel Xeon).", "Together these used 24 vCPU-minutes."]}}